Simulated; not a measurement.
{"formula": "CsPuSF2", "space_group": "Cmcm", "property": "electric field gradients and quadrupole couplings", "method": {"name": "r²SCAN", "program": "dft", "known_error": "These runs use the DFT code's usual PAW data, as the ground state did."}, "notes": ["The gradients are for atoms at rest. Vzz is the tensor's principal value of largest size. A coupling is the size of eQVzz/h, for the isotope's tabulated quadrupole moment Q (Stone, IAEA, INDC(NDS)-0833, 2021).", "Spin–orbit coupling is left out, which can move the gradients at and beside Pu. In our tests it moved some heavy elements' by next to nothing, and Bi's in Bi₂Se₃ by over half.", "The gradients are those of the magnetic state, whose order, uneven filling of the orbitals or slight distortion can give a site a gradient or an asymmetry that the structure's symmetry forbids. Where it makes a site's atoms differ, the largest is given. An NQR line leaves out the hyperfine field of that order, which would split it.", "The remaining notes are on the crystal's structure and ground state.", "A partly filled 5f shell has several states in r²SCAN, and a calculation can end in one that is up to 0.1 eV per atom above the lowest, with another gap and another ranking of the magnetic orders.", "r²SCAN can give a metal moments that are too large, or that the real one lacks, and can choose the wrong order."], "caution": "Some of these results are doubtful; see the notes after them.", "values": {"sites": {"Cs": {"Vzz_1e21_V_per_m2": 6.64, "asymmetry": 0.48, "isotope": "133Cs", "quadrupole_coupling_size_MHz": 0.551, "highest_NQR_line_MHz": 0.115}, "Pu": {"Vzz_1e21_V_per_m2": null}, "S": {"Vzz_1e21_V_per_m2": -1.79, "asymmetry": 0.13, "Vzz_axis": "along b", "isotope": "33S", "quadrupole_coupling_size_MHz": 3.01, "highest_NQR_line_MHz": 1.51}, "F": {"Vzz_1e21_V_per_m2": 2.49, "asymmetry": 0.04}}}, "structure": {"cell": {"a": 4.033, "b": 15.185, "c": 8.053}, "sites": [["Cs", "4c", 0, 0.2651, 0.25], ["Pu", "4a", 0, 0, 0], ["S", "4c", 0, 0.5151, 0.25], ["F", "8f", 0, 0.1441, 0.5383]], "relaxed_in": "r²SCAN", "starting_structure": "a calculated one from the Alexandria database"}, "ground_state": {"method": "r²SCAN", "program": "dft", "energy_above_hull_meV_per_atom": 38, "magnetic_order": "ferromagnetic", "kind_of_order_is_decided_in_this_method": false}, "notes_on_the_results": {"notes": ["In 10²¹ V/m², Vzz comes out as −32.1 (asymmetry 0.18) at Pu. That isn't given as a value, since the f shell may be partly filled, and this calculation can't be relied on for which of its orbitals are filled.", "By Löwdin's projections in the DFT code, S's p orbital along the axis of Vzz holds 1.59 electrons, and the two across it 1.52 each on average. These counts move charge from anions to cations, so they compare only between sites with like neighbours, and to about 0.03 electron. In our tests an imbalance of under 0.2 electron followed the gradient poorly.", "At Cs and F, a coarser mesh of k-points may change the gradient by up to a quarter, or by 0.04 × 10²¹ V/m² where it is small.", "The remaining notes are on the crystal's structure and ground state.", "The ground state's moments on plutonium are the spins alone, without the orbital moments that spin–orbit coupling brings. The real moments on plutonium, and their order, may be quite different, or they may vanish.", "The magnetic order is undecided, since the lowest states are too close to rank with confidence.", "r²SCAN puts the filled 5f levels of plutonium too high and the empty ones too low, which can close a gap, and then makes its magnetic order unreliable. Such salts are usually insulators, so the real crystal may well have a gap."]}, "run_times": {"this_property": ["r²SCAN single point with electric field gradients (10 atoms, 1,600 k-points, spin-polarised): 1.8 min on 16 vCPUs (Intel Xeon).", "r²SCAN single point with electric field gradients on a coarser k-mesh as a check (10 atoms, 864 k-points, spin-polarised): 79 s on 16 vCPUs (Intel Xeon).", "r²SCAN single point (10 atoms, 160 k-points, spin-polarised): 2.2 min on 4 vCPUs (Intel Xeon).", "Together these used 59 vCPU-minutes."]}}